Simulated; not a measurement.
{"formula": "Tl2Ti(IO3)6", "space_group": "R-3", "property": "spin–orbit splittings at the band edges", "method": {"name": "r²SCAN with spin–orbit coupling", "program": "dft", "known_error": "In our tests on 11 semiconductors with no atom heavier than tellurium, r²SCAN's split-off energies were typically 5% under the measured ones (in Carrier and Wei, arXiv:cond-mat/0403409), while its gaps are usually too narrow, and its spin splittings have had only one test against measurement (Sakano et al., arXiv:1205.3005)."}, "notes": ["The bands, and so the gap, were made self-consistent with spin–orbit coupling, with no atom moved.", "The crystal has an inversion, which with time reversal keeps every level twofold, so no band's spins are split.", "Coordinates of k are in the reciprocal axes of the conventional cell.", "The remaining notes are on the crystal's structure and ground state.", "The gap in r²SCAN is typically 20 to 30% too narrow, by our tests."], "caution": "Some of these results are doubtful; see the notes after them.", "structure": {"cell": {"a": 11.468, "c": 11.441}, "sites": [["Tl", "6c", 0, 0, 0.3317], ["Ti", "3a", 0, 0, 0], ["I", "18f", 0.019, 0.4035, 0.7765], ["O", "18f", 0.0449, 0.5728, 0.361], ["O", "18f", 0.0571, 0.1542, 0.104], ["O", "18f", 0.0626, 0.5402, 0.1221]], "relaxed_in": "r²SCAN", "starting_structure": "a measured one from the Crystallography Open Database"}, "values": {"r²SCAN_gap_without_the_coupling_eV": 2.9, "r²SCAN_gap_with_the_coupling_eV": 2.87, "valence_top_at": "zone-boundary point k = (0.5, 0.5, 0)", "conduction_bottom_at": "zone-boundary point k = (0.5, 0.5, 0)", "valence_spin_splitting_meV": 0, "valence_spin_splitting_coefficient_α_eV_Å": 0, "conduction_spin_splitting_meV": 0, "conduction_spin_splitting_coefficient_α_eV_Å": 0}, "ground_state": {"method": "r²SCAN", "program": "dft", "energy_above_hull_meV_per_atom": 0, "magnetic_order": "none"}, "notes_on_the_results": {"notes": ["Without the coupling, the conduction edge at the zone-boundary point k = (0.5, 0.5, 0) has three levels within 276 meV. With it, the second pair of levels there lies 162 meV higher than the first, and the third 291 meV higher. The closest fit to one threefold level has a split-off energy of 81 meV. That doesn't count as a value, since unrelated levels can fit an energy so far under their spread by chance.", "Without the coupling, the valence edge isn't a threefold level that lies clear of the other bands, so it gets no split-off energy."]}, "run_times": {"this_property": ["r²SCAN+SOC single point with band energies (27 atoms, 3×3×3 k-mesh, with a search for the band edges over many further k-points): 19 s on 16 vCPUs (AMD EPYC)."]}}